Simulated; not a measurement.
{"formula": "Ba2Rh4BiSb3", "space_group": "P-4m2", "property": "optical response and colour of a metal", "method": {"name": "r²SCAN", "program": "dft", "known_error": "In our tests on 21 metals, its reflectance near 633 nm missed the measured one by 4 percentage points in the median, but by 19 to 28 in copper, TiN and AuAl₂, and in an earlier test by 38 in VN."}, "notes": ["The spectrum is that of independent particles, without local fields or spin–orbit coupling. The free electrons' damping isn't calculated, but taken as 0.1 eV. The transitions between bands are smeared by 0.1 eV, and their lifetimes, which would smooth peaks and dips, are left out.", "A reflectance is a flat surface's at normal incidence, and the colour is that of its mirror reflection in daylight. They and ε are means over polarisations. The film is free-standing and has that mean ε, and the sunlight is AM1.5G. The sphere is far smaller than the wavelength, and a value for a range is a mean over photon energy.", "The lowest plasmon is taken as the first energy at which ε₁ rises through zero with an ε₂ under 2, or under 5 if that zero is sharp. The strongest peak of energy loss can lie far higher. Over 8 eV ε₁ often grazes zero, so the plasmon can be many eV wide, and another zero could have counted. Its energy hasn't been tested against measurement."], "structure": {"cell": {"a": 4.725, "c": 10.602}, "sites": [["Ba", "2g", 0, 0.5, 0.2468], ["Rh", "1a", 0, 0, 0], ["Rh", "1b", 0.5, 0.5, 0], ["Rh", "2g", 0, 0.5, 0.6274], ["Bi", "1c", 0.5, 0.5, 0.5], ["Sb", "1d", 0, 0, 0.5], ["Sb", "2g", 0, 0.5, 0.8806]], "relaxed_in": "r²SCAN", "starting_structure": "a calculated one from the Alexandria database"}, "values": {"unscreened_plasma_energy_of_free_electrons_eV": 3.72, "least_unscreened_plasma_energy_over_polarisations_eV": 1.84, "polarisation_of_plasmon_and_onset": "across c", "lowest_plasmon_eV": 12.68, "interband_onset_eV": null, "reflectance_percent": {"450 nm": 36, "550 nm": 47, "633 nm": 48, "650 nm": 49}, "permittivity_at_633_nm": {"ε1": -1.8, "ε2": 11}, "interband_ε2": {"0.5 eV": 49, "0.75 eV": 42, "1 eV": 27, "1.25 eV": 27, "1.5 eV": 13, "2 eV": 11, "3 eV": 5.7, "5 eV": 8.8}, "plasmonic_quality_−ε1/ε2_at_633_nm": 0.16, "colour_CIELAB": {"L*": 74, "a*": -2, "b*": 12, "C*": 12}, "sunlight_absorbed_by_an_opaque_piece_percent": 44, "daylight_through_a_10_nm_film_percent": 41, "width_of_hyperbolic_range_eV": 0.0, "absorption_of_a_small_sphere_in_water_um2_per_um3": {"400 to 700 nm": 27, "700 to 1350 nm": 8.0}, "mean_interband_ε2_from_800_to_2500_nm": 31}, "ground_state": {"method": "r²SCAN", "program": "dft", "energy_above_hull_meV_per_atom": 40, "magnetic_order": "none"}, "notes_on_the_results": {"notes": ["The free electrons' plasma energy is 3.72 eV (4.4 across c and 1.8 along c). The plasmon is given for light polarised across c, where the crystal conducts best. That polarisation's ε₁ first rises through zero at 2.90 eV, but with an ε₂ of 7.0 that is too damped to count as a plasmon. The lowest zero that is sharp, or has little loss, is the plasmon at 12.68 eV.", "Up to 8 eV, the mean ε₂ of the transitions between bands has local peaks of 9.4 at 4.8 eV and 6.8 at 7.0 eV. For light polarised across c, the ε₂ of the transitions between bands is already over 1 at 0.3 eV, the lowest energy that is looked at, so no onset is given. A clear window, in which it stays under 1 just above the plasmon, is looked for only where the plasmon lies under 5 eV.", "At 633 nm, depending on the polarisation, it reflects 46% across c and 52% along c, a contrast of 5 points by the unrounded values.", "Between 0.5 and 5 eV, a small sphere of it in water absorbs with its most prominent peak at 2.87 eV, where its cross-section for each volume is 34 μm² per μm³ and ε is −0.19 + 7.2i for the polarisation that absorbs most. By 5 eV that cross-section has risen further, to 48. The sphere's plasmon needs ε₁ near −3.5 and a small ε₂.", "From 5.79 eV to 6.46 eV, ε₁ is negative for one polarisation and positive for another, and that is the widest of several such stretches. But to count as hyperbolic it has to be larger in size than ε₂ in both, and no such range is 0.05 eV wide. Within that stretch it comes nearest at 6.04 eV, where ε is −0.54 + 6.5i across c and 1.4 + 5.1i along c."]}, "run_times": {"this_property": ["r²SCAN single point with independent-particle optics (10 atoms, 256 k-points, 128-point k-mesh for the optics, 175 bands, k·p interpolation between the k-points): 2.2 min on 4 vCPUs (AMD EPYC)."]}}